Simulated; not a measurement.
{"step": "Ni(Me-amd)2* → Ni(Me-amd)* + Me-amd*", "covered_by": "CH3*, 6 in the cell, or 3.9 a nm²", "abbreviations": {"Me-amd": "N,N'-dimethylacetamidinate, C4H9N2"}, "face": "NiSi(111)", "about": "Part of a network of reactions for the thermal atomic layer deposition of NiSi on itself. The slab was cut from the crystal at rev-vdW-DF2's lattice (a = 5.156, b = 3.364, c = 5.600 Å), and is 8.2 Å thick, with its lowest 57% of atoms held and Ni and Si outermost. In rev-vdW-DF2 it had the lowest surface energy, by only 1 to 3%, of 39 endings of 9 low-index faces that aren't polar, each in its smallest cell, at chemical potentials midway between those of the film's equilibria with its two neighbouring solids. In rev-vdW-DF2's tests of this slab with Cl, CO and an adatom, a finer k-mesh than the energies' moved an energy of adsorption by up to 0.01 eV (0.8%), a wider cell (where the site was the same) by 0.009 eV (0.7%), and more held layers by 0.03 eV (2.3%), where the percentages are of those energies' mean size.", "method": "Plane-wave PAW DFT in our DFT code. rev-vdW-DF2 made the structures and vibrations, from starts that learned potentials proposed, and r²SCAN+rVV10, optB88-vdW and RPBE are single points on those structures. optB88-vdW is close kin to rev-vdW-DF2, so their agreement shows little. RPBE has no dispersion, so it binds large fragments too weakly, to the slab and to each other. A star marks what is adsorbed. Energies are electronic, with no zero-point energy unless they say so. PET-MAD ran with D3 dispersion. The slab is Ni56Si64, with its lowest 68 atoms held, in a cell of 1.54 nm² by 27.5 Å, with a dipole correction. Its k-mesh is 2×2 shifted for structures and 3×3 shifted for energies, which are extrapolated from a Gaussian smearing of 0.2 eV. Each energy had a search for lower electronic states. rev-vdW-DF2's also tested for a magnet, and the other methods have spin only where it found one. In a bond or a structure the slab's atoms are marked (s) and the layer's (l), and z is from the slab's highest atom under the layer alone. Atoms count as bonded within 1.22 times the sum of their covalent radii plus 0.1 Å, and hollows of different stacking aren't told apart. Wavenumbers are with the slab held still, so by the reduced mass the stretch of a bond to one of its atoms is too low, by up to about half where that atom is much the lighter. The layer is held still too, so the stretch of a heavy atom's bond to one of its light atoms can be several times too low. The layer's copies are spectators, and whatever the equation names is added to them. Every structure has that same count, which stay whole on the slab but are arranged anew, and its energy is taken against the layer alone, as its own search arranged it, which needn't be the lowest way. What is added can squeeze the spectators into the rest of a small cell, which can cost more than on a wide face at this coverage. Only a metal atom that is added, bare or in a complex, may bond to spectators, and not if one of its ligands is their like. Any other bond to one counts as another species, and so as another step. Whether such a layer would form, or last at a process's temperature, isn't tested here. Each reactant and product is at its lowest found, in a cell of its own with the whole layer. But Ni(Me-amd)2* was sought by landing the free molecule, so a lower form may lie behind a barrier. A path may pass through such a form, and the values still count from the given one.", "the_layer_alone_in_rev-vdW-DF2": {"copies_by_their_bonds": {"C to 1 Si": 6}}, "search": "The learned potential PET-MAD began 32 scans, tried tops in 112 further arrangements of the spectators, and refined the lowest. DFT tried 3 of its lowest paths, and a lower one may exist. Moves between sites, of the spectators too, are taken to be faster than the step.", "known_errors": ["Against 15 barriers of small molecules on Ru, Rh, Ir and NiAl, derived from measurements (three are those of functionals that match molecular beams, one of them RPBE), the mean absolute error was 0.41 eV (46% of the mean size) in rev-vdW-DF2, 0.50 (55%) in r²SCAN+rVV10, 0.35 (39%) in optB88-vdW and 0.16 (18%) in RPBE. On average rev-vdW-DF2 put the 7 from the gas 0.56 eV (77%) too low, the 5 splittings on the surface 0.29 eV (31%) too low and the 3 recombinations 0.28 eV (22%) too high. In rev-vdW-DF2, 29 differences between them of over 0.2 eV (0.87 on average) were 58% off, and 86% had the right sign. So rev-vdW-DF2 missed our pass mark (0.2 eV and 25%, with differences under 50% off and 85% right in sign). RPBE met it. Trends between faces are barely tested. No measured case had a halogen, a precursor or a large ligand, or was on Mo or a silicide.", "In all 26 whole reactions that were checked against tabulated enthalpies (of metal halides, carbonyls and RuO₄), all four methods put the way from the gaseous precursor to the film too far uphill, by a mean 1.6 to 1.9 eV a molecule (47% to 57% of the mean size). Their spread doesn't show this error, and how it's shared among the steps is unknown.", "That check is of clean faces. Among spectators only two values were checked, water's binding among O on Ru and CO's barrier to burning among O on Rh (with 0.44 of a layer, against the measured 0.5), and the mean absolute error was 0.18 eV (20% of the mean size) in rev-vdW-DF2, 0.33 (37%) in r²SCAN+rVV10, 0.18 (21%) in optB88-vdW and 0.27 (30%) in RPBE. These are too few for a pass.", "A lower arrangement may exist. A fragment that is no step's reactant has seldom had such a start.", "Of 161 random states and tops on covered faces, a search twice as long from another seed found one lower by over 0.1 eV for 29 (18%), by 1.12 eV at most, and only a higher one for 25. It found one for 1 of the 2 that had none.", "In 14 random cases with no spin in the narrower cells, VASP's r²SCAN+rVV10 gave the saddles' heights over their two ends within 0.008 eV of this program's on average (1.0% of their mean size), and 0.04 eV at worst."], "outcome": "In DFT a rough band between a minimum of the reactants and one of the products showed no saddle above both, so the top is the highest minimum on it.", "entrance": "PET-MAD pressed the molecule through the layer onto the slab and lifted it off in several ways, and DFT relaxed only the highest point of the lowest one or two, with the height of its centre held and springs that keep its bonds from stretching far, which can raise it. A point whose layer then moved by over 0.8 Å is passed over, so the easiest way in may be lower. It lay 3.8 Å from the slab, and at -0.35 eV against the free molecule in rev-vdW-DF2. So no clear barrier over the gas was seen, but the potential may hide one further in. The layer moved by up to 0.4 Å in that relaxation, so a point further in may lie higher.", "in_rev-vdW-DF2": {"apart": {"Ni(Me-amd)2*": "Ni to 1 Ni and 3 Si; N to 1 Si (×2)"}, "along_the_path": {"before": {"eV_against_the_top_on_the_structures_mesh": 0.0, "parting_Ni1–N21_Å": 2.55, "bonded": "Ni to 2 Ni and 3 Si; N to 1 Si (×2); N to 1 Ni"}, "top": {"eV_against_the_top_on_the_structures_mesh": 0.0, "parting_Ni1–N21_Å": 2.55, "bonded": "Ni to 2 Ni and 3 Si; N to 1 Si (×2); N to 1 Ni"}, "after": {"eV_against_the_top_on_the_structures_mesh": -1.06, "parting_Ni1–N21_Å": 3.88, "bonded": "Ni to 3 Ni and 3 Si; N to 1 Si (×2); N to 1 Ni"}}, "at_the_top": {"bonds_to_the_slab_Å": {"Ni1–Si(s)": [2.13, 2.23, 2.33], "Ni1–Ni(s)": [2.5, 2.59], "N12–Si(s)": [1.88], "N21–Si(s)": [1.88], "N27–Ni(s)": [2.01]}, "own_bonds_Å": {"Ni1–N6": 1.92, "C2–N6": 1.46, "N6–C7": 1.32, "C7–C8": 1.5, "C7–N12": 1.36, "N12–C13": 1.46, "C17–N21": 1.46, "N21–C22": 1.36, "C22–C23": 1.51, "C22–N27": 1.32, "N27–C28": 1.46}, "bader_charge_e": -1.54, "bader_charges_e": {"Ni1": -0.21, "C2": 0.33, "N6": -1.12, "C7": 1.01, "C8": 0.01, "N12": -1.36, "C13": 0.33, "C17": 0.33, "N21": -1.36, "C22": 1.01, "C23": 0.02, "N27": -1.1, "C28": 0.34}, "work_function_eV": {"the_layer_alone": 4.24, "with_it": 3.09}, "wavenumbers_cm-1": "69 81 86 91 101 110 121 130 144 151 162 166 177 197 217 225 231 239 250 263 269 277 298 308 317 370 381 396 418 532 537 548 559 611 629 807 818 960 967 999 1003 1031 1031 1068 1075 1088 1091 1109 1112 1135 1138 1162 1168 1336 1340 1354 1364 1374 1382 1407 1410 1416 1416 1423 1428 1432 1433 1439 1444 1450 1453 1456 1461 1533 1540 2883 2897 2907 2928 2944 2946 2947 2950 2956 2982 2995 3004 3011 3014 3024 3034 3060 3077", "to_the_nearest_spectators_Å": ["H16–H(l) 1.97", "H31–H(l) 2.11", "H31–H(l) 2.20"], "structure_Å": "Ni1 0.00 0.00 0.73; C2 -0.19 1.69 3.16; H3 -0.71 1.24 4.03; H4 0.44 2.52 3.53; H5 -0.95 2.11 2.49; N6 0.59 0.71 2.41; C7 1.73 0.25 2.91; C8 2.16 0.53 4.32; H9 1.32 0.87 4.94; H10 2.94 1.31 4.34; H11 2.59 -0.36 4.79; N12 2.54 -0.48 2.10; C13 3.76 -1.06 2.65; H14 3.54 -1.87 3.37; H15 4.33 -1.48 1.82; H16 4.40 -0.32 3.15; C17 -2.87 -0.71 2.40; H18 -3.29 -1.23 3.27; H19 -3.69 -0.57 1.68; H20 -2.53 0.29 2.71; N21 -1.81 -1.48 1.76; C22 -0.88 -2.13 2.52; C23 -1.13 -2.25 4.00; H24 -2.10 -2.72 4.20; H25 -0.36 -2.84 4.50; H26 -1.16 -1.25 4.46; N27 0.20 -2.61 1.94; C28 1.17 -3.35 2.73; H29 1.53 -2.79 3.61; H30 0.76 -4.32 3.09; H31 2.03 -3.57 2.09; Ni(s) 0.15 -0.29 -1.75; Si(s) -0.93 1.44 -0.53; Si(s) -1.57 -1.51 -0.10; Ni(s) 0.57 -2.41 -0.03; Si(s) 2.11 -0.57 0.27; H(l) 4.45 1.50 2.39; H(l) 2.61 -5.59 2.29; H(l) 4.20 -3.92 1.97"}}, "notes": ["Where a top lies below the reactants or the products, the barrier is only the rise to the higher of those."], "notes_on_the_results": {"doubts": ["Another path has a saddle in rev-vdW-DF2, at +0.93 eV from this top."]}, "run_times": ["a search for a fragment's layers with the learned potential PET-MAD (200 atoms): 7,613 s on 16 vCPUs (AMD EPYC).", "anneals by molecular dynamics, and relaxations with a learned potential, and not DFT (144 atoms): 77 s on one shared H100.", "relaxations with a learned potential, and not DFT (144 atoms): 1 s on one shared H100.", "rev-vdW-DF2 relaxation of a slab in our DFT code, 4 runs (144 atoms): 240 to 628 s each on 16 vCPUs (AMD EPYC, Intel Xeon).", "rev-vdW-DF2 single point on a slab in our DFT code, with a search for lower electronic states, 3 runs (144 to 175 atoms): 77 to 2,814 s each on 16 vCPUs (Intel Xeon).", "a search for a fragment's poses with the learned potential PET-MAD (151 atoms): 2,340 s on 16 vCPUs (Intel Xeon).", "a search for a step's saddles with the learned potential PET-MAD, 2 runs (151 to 175 atoms): 2,263 to 5,400 s each on 16 vCPUs (AMD EPYC, Intel Xeon).", "a search for a fragment's poses among spectators with the learned potential PET-MAD (175 atoms): 2,536 s on 16 vCPUs (AMD EPYC).", "rev-vdW-DF2 search for a saddle and its ends in our DFT code, with the learned potential PET-MAD choosing the steps (175 atoms): 6,198 s on 16 vCPUs (Intel Xeon).", "a run of our DFT code that needed more memory (144 atoms): 935 s on 16 vCPUs (Intel Xeon).", "rev-vdW-DF2 single point on a slab in our DFT code, with a search for lower electronic states (144 atoms): 274 s on 32 vCPUs (AMD EPYC).", "r²SCAN+rVV10 single point on a slab in our DFT code, with a search for lower electronic states, 2 runs (144 to 175 atoms): 508 to 590 s each on 16 vCPUs (Intel Xeon).", "optB88-vdW single point on a slab in our DFT code, with a search for lower electronic states, 2 runs (144 to 175 atoms): 160 to 161 s each on 16 vCPUs (Intel Xeon).", "RPBE single point on a slab in our DFT code, with a search for lower electronic states, 2 runs (144 to 175 atoms): 171 to 251 s each on 16 vCPUs (Intel Xeon).", "rev-vdW-DF2 force constants of an adsorbate by finite differences in our DFT code, 6 runs (175 atoms): 1,276 to 3,158 s each on 16 vCPUs (Intel Xeon)."]}